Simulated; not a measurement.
{"material": "amorphous SiO₂/largely crystalline HfO₂ with an oxide layer of 75% Ba and 25% Rb", "family": "dipole layers between amorphous silica and largely crystalline hafnia", "design": {"dopant": "Ba", "codopant": "Rb", "share": 25}, "added_cations_1e14_per_cm2": {"Ba": 5.44, "Rb": 1.81}, "method": "Learned potentials made this structure. NEP89 quenched the two films, and PET-MAD relaxed them, and then, with every mass set to 25 u, melted the middle of the stack at 5000 K, held it at 3200 K for 4.5 ps, cooled it to 1400 K in 9 ps and then to 100 K, and relaxed it. r²SCAN at 500 eV (PAW, Γ point, dipole correction) then relaxed it for up to 12 steps, towards 0.12 eV/Å. Atoms tagged 0 stayed where the potentials put them, and those tagged 2 moved as one body. The undoped stacks' and crystalline oxides' values were calculated beforehand in the DFT code, with the same PAW files. A threshold shift is the vacuum step of a blank, which is the same stack with a layer of HfO₂, less this stack's.", "check_against_measurements": "This method missed its check: for six elements, differences between mean shifts were 0.32 V off, where 0.25 was allowed and predicting no change gives 0.44. That supports a large change's direction, and not its size. The other quantities are unchecked. No measured shift was compared for Ba. No measured shift was compared for Rb.", "limits": "There is no silicon channel, gate metal or fixed charge, and the layer was put at the interface by hand. The potentials have no explicit long-range electrostatics. PET-MAD's energies favour large dipoles more than r²SCAN's do, so it probably exaggerates differences between layers. The slab's free faces can set its gap. The melt's height is fixed by an assumed volume for each oxide, which the added thickness mostly repeats.", "note": "This is one small glass. Its step scatters from glass to glass by 0.6 to 1.2 V, depending on the layer, so only the mean of many is a prediction. A state's shares are as the DFT code divides it among the atoms, and another division would give other shares.", "zero_of_the_shifts": "The blank only adds HfO₂ to HfO₂, which should shift nothing, yet its vacuum step lies 0.26 ± 0.05 V from that of the stack with no layer, for an unknown cause. So the zero of these shifts is unsure by about that much, and those from the blank were mostly more negative than the measured ones.", "threshold_shift_of_all_cells_V": {"mean": -1.419, "standard_error": 0.091, "cells": 123, "mean_from_the_stack_with_no_layer": -1.155}, "r2SCAN": {"vacuum_step_hafnia_less_silica_eV": -0.032, "slab_gap_eV": 3.915, "highest_filled_state_shares": {"O": 0.93, "Si": 0.0, "Hf": 0.02, "Ba": 0.05, "Rb": 0.0}, "lowest_empty_state_shares": {"O": 0.66, "Si": 0.16, "Hf": 0.05, "Ba": 0.11, "Rb": 0.02}, "threshold_shift_V": -0.966, "largest_force_left_eV_per_angstrom": 0.041, "dopants": {"Ba": {"effective_coordination_number": 5.38, "oxygen_bond_angstrom": 2.674, "share_of_its_oxygens_on_Si": 0.43, "share_of_its_oxygens_on_Hf": 0.57}, "Rb": {"effective_coordination_number": 6.88, "oxygen_bond_angstrom": 2.889, "share_of_its_oxygens_on_Si": 0.76, "share_of_its_oxygens_on_Hf": 0.24}}, "Si_O_Si_bridges": 45, "oxygens_on_one_Si": 6, "O_O_bonds": 0}, "structure_from_the_learned_potentials": {"cell_angstrom": [10.5, 10.5, 30.0], "elements": "O O Si Si Si Si O Si O O O Si O O O O O O O O Si Si Si Si O O O O O O O Si O O O O O O Si O Si O O O Si Si Si Si O O Si Si Si O O O Si O O O O O O Si Si Si O O O O O O Hf O O O Hf O Hf O O Hf Hf O Hf O O O O Hf O Hf Hf O O O O O O O O O O O O O O O O Hf O O Hf Hf O Hf O O O O Hf Hf Hf O Hf Hf Hf Hf O O O O O O Hf O O O O Hf Hf O O Hf O O Ba O O Ba Ba Rb Ba O Ba Rb O Ba O", "tags": "010000111110011101010010010000100010011011011011111011111011000100110000112111222221222122211122112221212111111212222112121212211211222112112121111111111111111", "positions_angstrom": [[1.488, 1.186, 7.115], [3.436, 1.082, 10.41], [5.208, 3.607, 6.459], [2.001, 6.512, 8.68], [0.108, 1.765, 7.81], [2.524, 10.424, 6.889], [8.854, 2.15, 10.437], [6.618, 0.696, 12.301], [2.719, 3.261, 11.531], [4.755, 9.344, 10.119], [5.918, 2.151, 12.38], [10.142, 4.735, 8.11], [2.964, 9.984, 8.408], [9.551, 10.238, 10.494], [7.809, 8.496, 11.146], [7.59, 8.264, 13.881], [0.076, 7.246, 5.316], [7.66, 6.151, 12.354], [6.92, 10.474, 6.328], [2.918, 1.001, 13.15], [5.449, 0.636, 6.662], [6.545, 5.991, 6.601], [3.719, 4.54, 11.669], [3.738, 6.014, 6.324], [5.057, 3.62, 8.076], [6.815, 3.931, 10.041], [7.717, 6.801, 5.845], [5.443, 2.107, 5.982], [2.614, 6.814, 5.492], [1.752, 9.341, 5.958], [2.175, 7.231, 10.081], [5.653, 4.68, 9.139], [9.348, 0.839, 7.3], [1.266, 7.563, 7.684], [9.25, 5.19, 14.379], [9.539, 5.99, 7.289], [3.376, 6.123, 7.909], [3.212, 8.513, 12.154], [8.341, 3.677, 10.489], [9.103, 8.836, 6.431], [4.727, 8.927, 11.671], [0.545, 1.683, 9.318], [10.342, 3.314, 7.329], [6.929, 0.391, 10.68], [5.632, 3.181, 13.625], [9.23, 7.217, 6.245], [2.556, 1.626, 11.75], [7.153, 7.674, 12.485], [4.494, 4.967, 10.267], [9.19, 4.522, 9.384], [10.185, 1.251, 10.59], [4.172, 0.146, 9.287], [2.208, 7.268, 11.72], [4.668, 4.313, 12.94], [8.816, 4.059, 11.969], [0.78, 7.446, 12.35], [8.199, 4.877, 13.249], [7.96, 9.428, 8.525], [0.845, 1.303, 11.711], [5.385, 10.087, 12.611], [6.523, 4.466, 6.033], [3.907, 4.44, 5.896], [3.986, 0.092, 6.142], [7.975, 9.792, 10.158], [1.427, 7.761, 6.067], [8.323, 10.082, 7.098], [5.108, 2.496, 14.956], [2.819, 5.82, 12.153], [5.176, 6.732, 6.134], [1.083, 5.178, 8.72], [6.45, 5.825, 8.252], [5.37, 0.556, 8.281], [7.558, 1.976, 20.41], [4.074, 5.793, 18.962], [7.542, 4.336, 22.862], [9.239, 0.454, 21.037], [5.791, 9.936, 18.885], [0.756, 5.686, 19.065], [7.543, 8.116, 24.241], [0.548, 6.87, 22.659], [4.043, 4.341, 22.871], [5.793, 5.452, 23.145], [4.041, 8.119, 24.247], [9.314, 8.213, 20.698], [5.793, 0.208, 23.154], [0.543, 4.34, 22.871], [9.292, 1.57, 24.634], [4.217, 3.262, 18.884], [2.292, 1.575, 24.641], [4.042, 2.871, 24.265], [5.793, 1.572, 24.631], [0.517, 6.992, 20.522], [7.713, 6.915, 20.504], [3.95, 0.63, 18.931], [2.293, 9.268, 24.678], [2.292, 4.02, 24.684], [5.754, 0.564, 20.884], [0.547, 0.473, 19.11], [9.289, 4.016, 24.683], [0.545, 9.594, 22.861], [4.035, 1.622, 22.678], [4.365, 8.633, 19.534], [2.291, 6.825, 24.625], [5.575, 7.602, 12.054], [7.541, 1.618, 22.676], [9.276, 5.723, 21.007], [1.188, 8.644, 15.012], [5.8, 5.983, 20.988], [7.624, 0.566, 18.958], [5.804, 4.476, 19.394], [10.161, 6.819, 16.659], [4.031, 6.87, 22.661], [9.225, 9.728, 19.321], [0.544, 8.118, 24.246], [5.795, 9.264, 24.673], [2.293, 0.214, 23.159], [7.543, 9.59, 22.855], [0.544, 8.457, 18.976], [5.729, 9.728, 16.964], [4.041, 9.595, 22.861], [2.355, 9.697, 19.338], [0.542, 2.871, 24.266], [4.071, 1.882, 20.519], [9.294, 6.82, 24.613], [0.497, 8.57, 16.884], [9.293, 5.451, 23.145], [2.292, 5.458, 23.15], [3.9, 7.001, 20.586], [7.305, 5.85, 18.82], [5.796, 4.017, 24.684], [5.803, 3.155, 20.928], [2.224, 8.18, 20.747], [5.791, 6.823, 24.612], [0.544, 1.622, 22.679], [7.542, 2.869, 24.262], [2.36, 5.656, 21.039], [9.41, 2.887, 20.192], [9.291, 9.261, 24.671], [9.296, 9.553, 17.188], [0.481, 1.774, 20.604], [9.294, 0.208, 23.154], [2.383, 0.499, 21.041], [7.541, 6.864, 22.657], [2.414, 4.544, 19.026], [2.341, 9.515, 17.332], [1.84, 3.94, 17.254], [3.374, 2.06, 16.728], [7.294, 8.542, 19.267], [7.904, 0.567, 13.198], [10.016, 9.58, 13.338], [3.582, 9.634, 14.849], [7.478, 1.281, 16.038], [1.031, 5.839, 14.731], [2.1, 2.951, 20.268], [7.521, 7.676, 16.503], [9.727, 7.062, 10.187], [7.144, 3.16, 18.74], [9.392, 4.45, 17.975], [7.006, 4.019, 13.941]]}, "structure_after_r2SCAN": {"cell_angstrom": [10.5, 10.5, 30.0], "elements": "O O Si Si Si Si O Si O O O Si O O O O O O O O Si Si Si Si O O O O O O O Si O O O O O O Si O Si O O O Si Si Si Si O O Si Si Si O O O Si O O O O O O Si Si Si O O O O O O Hf O O O Hf O Hf O O Hf Hf O Hf O O O O Hf O Hf Hf O O O O O O O O O O O O O O O O Hf O O Hf Hf O Hf O O O O Hf Hf Hf O Hf Hf Hf Hf O O O O O O Hf O O O O Hf Hf O O Hf O O Ba O O Ba Ba Rb Ba O Ba Rb O Ba O", "tags": "010000111110011101010010010000100010011011011011111011111011000100110000112111222221222122211122112221212111111212222112121212211211222112112121111111111111111", "positions_angstrom": [[1.488, 1.186, 7.115], [3.445, 1.145, 10.354], [5.208, 3.607, 6.459], [2.001, 6.512, 8.68], [0.108, 1.765, 7.81], [2.524, 10.424, 6.889], [8.872, 2.209, 10.493], [6.686, 0.82, 12.211], [2.686, 3.423, 11.32], [4.79, 9.372, 10.111], [6.0, 2.283, 12.254], [10.142, 4.735, 8.11], [2.964, 9.984, 8.408], [9.59, 10.301, 10.464], [7.847, 8.554, 11.099], [7.672, 8.475, 13.813], [0.076, 7.246, 5.316], [7.793, 6.298, 12.381], [6.92, 10.474, 6.328], [3.041, 1.379, 13.078], [5.449, 0.636, 6.662], [6.545, 5.991, 6.601], [3.698, 4.665, 11.601], [3.738, 6.014, 6.324], [5.057, 3.62, 8.076], [6.812, 3.956, 10.061], [7.717, 6.801, 5.845], [5.443, 2.107, 5.982], [2.614, 6.814, 5.492], [1.752, 9.341, 5.958], [2.176, 7.277, 10.056], [5.653, 4.68, 9.139], [9.348, 0.839, 7.3], [1.266, 7.563, 7.684], [9.359, 5.254, 14.401], [9.539, 5.99, 7.289], [3.376, 6.123, 7.909], [3.263, 8.626, 12.113], [8.346, 3.73, 10.508], [9.103, 8.836, 6.431], [4.785, 9.007, 11.678], [0.544, 1.743, 9.314], [10.342, 3.314, 7.329], [6.973, 0.46, 10.605], [5.679, 3.302, 13.496], [9.23, 7.217, 6.245], [2.585, 1.803, 11.647], [7.226, 7.795, 12.47], [4.507, 5.082, 10.224], [9.168, 4.531, 9.356], [10.204, 1.317, 10.598], [4.172, 0.146, 9.287], [2.25, 7.406, 11.69], [4.645, 4.384, 12.856], [8.877, 4.19, 11.947], [0.827, 7.638, 12.324], [8.301, 5.002, 13.258], [7.96, 9.428, 8.525], [0.895, 1.383, 11.687], [5.448, 10.223, 12.54], [6.523, 4.466, 6.033], [3.907, 4.44, 5.896], [3.986, 0.092, 6.142], [8.017, 9.844, 10.132], [1.427, 7.761, 6.067], [8.323, 10.082, 7.098], [5.18, 2.604, 14.823], [2.836, 5.95, 12.131], [5.176, 6.732, 6.134], [1.083, 5.178, 8.72], [6.45, 5.825, 8.252], [5.37, 0.556, 8.281], [7.775, 3.104, 20.114], [4.291, 6.942, 18.625], [7.775, 5.524, 22.558], [9.471, 1.599, 20.732], [6.024, 11.06, 18.642], [1.02, 6.875, 18.684], [7.776, 9.305, 23.936], [0.78, 8.058, 22.355], [4.275, 5.529, 22.567], [6.026, 6.64, 22.841], [4.273, 9.308, 23.942], [9.552, 9.351, 20.399], [6.026, 1.396, 22.849], [0.775, 5.528, 22.567], [9.525, 2.759, 24.329], [4.422, 4.389, 18.57], [2.524, 2.764, 24.336], [4.275, 4.06, 23.96], [6.025, 2.761, 24.327], [0.749, 8.107, 20.225], [7.944, 8.047, 20.222], [4.181, 1.748, 18.655], [2.525, 10.456, 24.373], [2.525, 5.208, 24.38], [5.992, 1.73, 20.583], [0.766, 1.613, 18.81], [9.522, 5.204, 24.378], [0.778, 10.782, 22.557], [4.268, 2.81, 22.374], [4.578, 9.77, 19.264], [2.524, 8.013, 24.32], [5.64, 7.697, 12.083], [7.774, 2.806, 22.372], [9.523, 6.865, 20.689], [1.542, 9.176, 14.901], [6.018, 7.125, 20.683], [7.875, 1.682, 18.654], [6.008, 5.597, 19.098], [10.106, 7.821, 16.377], [4.263, 8.058, 22.356], [9.47, 10.861, 19.032], [0.777, 9.306, 23.941], [6.027, 10.452, 24.368], [2.525, 1.402, 22.854], [7.775, 10.779, 22.55], [0.78, 9.572, 18.721], [5.967, 10.709, 16.758], [4.273, 10.783, 22.557], [2.58, 10.82, 19.082], [0.775, 4.059, 23.961], [4.287, 3.041, 20.216], [9.526, 8.009, 24.309], [0.701, 9.453, 16.681], [9.525, 6.64, 22.841], [2.525, 6.646, 22.845], [4.125, 8.129, 20.284], [7.517, 6.968, 18.538], [6.028, 5.206, 24.379], [6.012, 4.31, 20.638], [2.452, 9.313, 20.474], [6.023, 8.012, 24.307], [0.777, 2.811, 22.374], [7.775, 4.057, 23.957], [2.584, 6.788, 20.71], [9.623, 4.024, 19.898], [9.524, 10.449, 24.366], [9.583, 10.579, 16.871], [0.696, 2.918, 20.306], [9.527, 1.396, 22.85], [2.602, 1.664, 20.734], [7.773, 8.052, 22.353], [2.642, 5.685, 18.685], [2.488, 10.658, 17.068], [2.047, 5.059, 16.912], [3.334, 2.913, 16.515], [7.507, 9.672, 19.036], [7.978, 0.73, 13.102], [10.09, 9.756, 13.324], [3.937, 10.344, 14.871], [7.86, 2.21, 15.83], [1.09, 6.451, 14.771], [2.299, 4.096, 19.915], [7.61, 8.68, 16.411], [9.745, 6.999, 10.294], [7.334, 4.264, 18.451], [9.55, 5.505, 17.711], [7.027, 4.176, 13.834]]}, "run_times": ["melt and quench of 2 cells with the learned potential PET-MAD, 64 runs (159 atoms): 1,761 to 6,635 s each on 4 vCPUs (AMD EPYC, Intel Xeon).", "r²SCAN relaxation, 123 runs (159 atoms): 126 to 4,817 s each on 16 vCPUs (AMD EPYC, Intel Xeon).", "HSE06 single point, 4 runs (159 atoms): 655 to 1,001 s each on 16 vCPUs (Intel Xeon)."]}